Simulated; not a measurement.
{"formula": "Na6GaF12", "space_group": "R-3", "property": "electric field gradients and quadrupole couplings", "method": {"name": "r²SCAN", "program": "dft", "known_error": "In our tests on 74 crystals, none a known magnet or with a U, 83 quadrupole couplings lay typically 10% from the measured ones, but small ones can be far off, and in four salts with nearly degenerate d orbitals Fe's Mössbauer splittings were mostly 1.6 to 3 times too large."}, "notes": ["The gradients are for atoms at rest. Vzz is the tensor's principal value of largest size. A coupling is the size of eQVzz/h, for the isotope's tabulated quadrupole moment Q (Stone, IAEA, INDC(NDS)-0833, 2021). A site's number counts its element's sites in the structure's order.", "The gradients are those of the magnetic state, whose order, uneven filling of the orbitals or slight distortion can give a site a gradient or an asymmetry that the structure's symmetry forbids. Where it makes a site's atoms differ, the largest is given. An NQR line leaves out the hyperfine field of that order, which would split it.", "The remaining notes are on the crystal's structure and ground state.", "Where the moments lie on non-metals, the gap in r²SCAN can be far narrower than a hybrid functional's.", "r²SCAN can choose the wrong magnetic order, or give one to a crystal that really has none."], "values": {"sites": {"Na": {"Vzz_1e21_V_per_m2": 0.86, "asymmetry": 0.17, "isotope": "23Na", "quadrupole_coupling_size_MHz": 2.17, "highest_NQR_line_MHz": 1.09}, "Ga": {"Vzz_1e21_V_per_m2": 2.19, "asymmetry": 0.0, "Vzz_axis": "along c", "isotope": "69Ga", "quadrupole_coupling_size_MHz": 9.06, "highest_NQR_line_MHz": 4.53}, "F1": {"Vzz_1e21_V_per_m2": 7.95, "asymmetry": 0.14}, "F2": {"Vzz_1e21_V_per_m2": 25.5, "asymmetry": 0.1}}}, "structure": {"cell": {"a": 9.693, "c": 9.13}, "sites": [["Na", "18f", 0.0564, 0.474, 0.3256], ["Ga", "3a", 0, 0, 0], ["F", "18f", 0.0419, 0.1819, 0.8883], ["F", "18f", 0.08, 0.2497, 0.3936]], "relaxed_in": "r²SCAN", "starting_structure": "a calculated one from the Alexandria database"}, "ground_state": {"method": "r²SCAN", "program": "dft", "energy_above_hull_meV_per_atom": 31, "magnetic_order": "ferromagnetic"}, "notes_on_the_results": {"notes": ["By Löwdin's projections, Ga's p orbital along the axis of Vzz holds 0.36 electrons, and the two across it 0.39 each on average. These counts move charge from anions to cations, so they compare only between sites with like neighbours, and to about 0.03 electron. In our tests an imbalance of under 0.2 electron followed the gradient poorly."]}, "run_times": {"this_property": ["r²SCAN single point with electric field gradients (19 atoms, 160 k-points, spin-polarised): 9 s on 16 vCPUs (AMD EPYC).", "r²SCAN single point (19 atoms, 160 k-points, spin-polarised): 17 s on 16 vCPUs (Intel Xeon).", "Together these used 6.9 vCPU-minutes."]}}